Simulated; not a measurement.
{"formula": "Ag2Cr2PS6", "space_group": "C2/m", "property": "refractive index and optical absorption", "method": {"name": "r²SCAN by independent particles, moved to HSE06's gap, without excitons, local fields, phonons or spin–orbit coupling", "program": "dft", "known_error": "We have no test on magnets, and in our tests on 54 other crystals with direct gaps over 1.2 eV, it missed the refractive index measured below the gap by 3% on average."}, "notes": ["In a magnet one shift for all transitions is crude, and those within an ion's own shell, which colour many such crystals, are missing.", "HSE06 can open a false gap in a magnetic chalcogenide, pnictide or intermetallic compound of V, Cr, Fe, Co or Ni that is really a metal, or make a real gap far too wide: in one of our tests three times the measured one.", "The onsets share the error of HSE06's gap. In our tests on 44 magnetic insulators of 3d metals, HSE06 missed the measured gap, mostly an edge of absorption, by 0.7 eV on average, and was usually too wide.", "The remaining notes are on the crystal's structure and ground state.", "r²SCAN can choose the wrong magnetic order, or give one to a crystal that really has none."], "caution": "The crystal's structure or ground state is in some doubt; see the notes after the results.", "structure": {"cell": {"a": 6.021, "b": 10.37, "c": 6.864, "beta": 90.17}, "sites": [["Ag", "4g", 0, 0.1437, 0], ["Cr", "4h", 0, 0.337, 0.5], ["P", "2c", 0, 0, 0.5], ["S", "4i", 0.3233, 0, 0.6872], ["S", "8j", 0.1633, 0.1642, 0.3169]], "relaxed_in": "r²SCAN", "starting_structure": "a calculated one from the Alexandria database"}, "values": {"refractive_index_at_long_wavelengths": 3.17, "electronic_permittivity": 10.0, "refractive_index_at_589_nm": 3.52, "refractive_index_at_589_nm_by_polarisation": {"at 35° from a": 3.27, "at 35° from c": 3.27, "along b": 4.03}, "birefringence_at_long_wavelengths": 0.343, "birefringence_at_589_nm": 0.758, "abbe_number": null, "onset_of_direct_absorption_at_1_per_μm_eV": 1.16, "onset_above_band_gap_eV": 0.15, "onset_of_direct_absorption_at_10_per_μm_eV": 1.94, "direct_absorption_at_589_nm_per_μm": 31, "efficiency_of_an_ideal_solar_cell_0.5_μm_thick_by_direct_absorption_percent": 25.8}, "ground_state": {"method": "r²SCAN", "program": "dft", "energy_above_hull_meV_per_atom": 80, "magnetic_order": "antiferromagnetic"}, "notes_on_the_results": {"notes": ["Every transition is moved up by 0.34 eV, which makes the least direct gap 1.16 eV, as in HSE06. The band gap in HSE06 is 1.01 eV, and without phonons nothing is absorbed between the two.", "The transition across r²SCAN's least direct gap is weak: its Kane energy 2|p|²/m is 0.04 eV, as a mean over polarisations. The first transition at that point whose mean Kane energy is 1 eV or more lies 2.36 eV higher.", "Some polarisation reaches 1 per μm at 1.16 eV, and at 1.29 eV all of them do, a spread of 0.13 eV. The first polarisation lies nearly perpendicular to the ab plane and the last at 11° from a, 69° apart.", "Up to 8 eV, the mean ε₂, smoothed by 0.1 eV, has peaks of 8.3 at 2.1 eV and 9.9 at 4.6 eV.", "Light of 589 nm lies above the direct gap, so the index there is the real part of a complex one, which we haven't tested and which can change fast with the wavelength. The mean index doesn't rise from 656 nm to 486, where it is 4.07 and 3.41, so it has no Abbe number.", "Sunlight (AM1.5G) offers 47.5 mA/cm² above the band gap of 1.01 eV, of which a film 500 nm thick on a mirror, with no reflection at its front, absorbs 39.1 by direct transitions. With only the radiative loss of a perfect absorber with that gap, a film's efficiency would be 25.8%.", "The remaining notes are on the crystal's structure and ground state.", "Without a U, the gap in r²SCAN of a compound with moments on an open d shell can be several times too narrow."]}, "run_times": {"this_property": ["HSE06 single point with band energies (22 atoms, 24 k-points, bands at 5 k-points, spin-polarised): 89 s on 16 vCPUs (AMD EPYC).", "HSE06 single point with band energies (22 atoms, 24 k-points, bands at 5 k-points, spin-polarised): 74 s on 32 vCPUs (AMD EPYC).", "PBEsol+U single point, 6 runs (22 atoms, 9 k-points, spin-polarised): 11 to 18 s each on 4 vCPUs (AMD EPYC), summing to 89 s.", "PBEsol+U search for the lowest filling of the orbitals (22 atoms, 9 k-points, spin-polarised, light settings): 8 s on 4 vCPUs (AMD EPYC).", "r²SCAN single point with independent-particle optics (22 atoms, 96 k-points, 48-point k-mesh for the optics, 210 bands, k·p interpolation between the k-points, spin-polarised): 86 s on 16 vCPUs (AMD EPYC).", "r²SCAN single point with independent-particle optics (22 atoms, 96 k-points, 1 k-point for the optics, 51 empty bands, spin-polarised): 37 s on 16 vCPUs (AMD EPYC).", "Together these used 1.7 vCPU-hours."]}}